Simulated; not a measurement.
{"material": "amorphous Ga₉₅Zn₅ oxide", "family": "amorphous oxide semiconductors", "design": {"base": "Ga", "second": "Zn", "second_percent": 5, "third": null, "third_percent": 0, "fourth": null, "fourth_percent": 0}, "nominal_atomic_percent": {"Ga": 38.38, "O": 59.6, "Zn": 2.02}, "method": "One cell of this glass, which learned potentials quenched from the melt and DFT then relaxed. One cell's values scatter about the glass's. Springs kept the hot anions from pairing. So fast a quench leaves more disorder than a real glass has, and the composition may really crystallise or unmix. VASP then calculated the cells in r²SCAN+rVV10 at one k-point, without spin. A cell counts as relaxed if no force is over 0.15 eV/Å. A learned potential proposes how the ions follow a strain or a field, and directions in which it slides are pinned. That can leave one cell's modulus a fifth too high. The moduli are Voigt's averages, an upper bound. Neighbours are counted within 1.32 times the cation's usual distance to its three nearest anions, and their means are over the cations. The mean bond length averages each kind of bond's median. The formation energy is from the elements' crystals and molecules, whose runs had their own cutoff and k-meshes, with no correction. The electrons' responses are plain r²SCAN's. The spectrum is of independent electrons on a finer mesh, with the empty bands raised by HSE06's shift. Tauc's line is fitted where α is 30,000 to 200,000 per cm, and no gap is given where it ends well below the cells' lowest transitions. The index is at 633 nm, from ε∞ in a finite field, with that spectrum's dispersion.", "check_against_measurements": {"summary": "Against measurements on dense films and bulk glasses of oxides and oxynitrides, this method's mean error, and its root-mean-square error in a change, were: density 1% low and 5% (45 cases); Young's modulus 18% low and 21% (29 cases); index 1% high and 3% (34 cases); dielectric constant κ 3% low and 37% (76 cases); Tauc gap 13% low and 23% (31 cases, and 1 with no value). Over amorphous materials of all sorts, they were 1% high and 2% for 50 bond lengths, and 1% high and 13% for 53 coordination numbers. No formation energy or thermal conductivity was compared.", "properties": {"density": {"bar": "met", "least_change_taken_as_resolved": "12%"}, "Young's modulus": {"bar": "missed, with an error in a change of 21% (23% among films), against a bar of 11% and 64% for predicting no change", "least_change_taken_as_resolved": "26%"}, "refractive index": {"bar": "missed, with an error in a change of 4.1% among films, against a bar of 3.5% and 19% for predicting no change", "least_change_taken_as_resolved": "7%"}, "dielectric constant κ": {"bar": "missed, with an error in a change of 37% (45% among films), against a bar of 15% and 90% for predicting no change", "least_change_taken_as_resolved": "57%"}, "mean bond length": {"bar": "missed, with an error in a change of 2.7% among films, against a bar of 2% and 22% for predicting no change", "least_change_taken_as_resolved": "4%"}, "mean coordination number": {"bar": "missed, with an error in a change of 13% (15% among films), against a bar of 10% and 69% for predicting no change", "least_change_taken_as_resolved": "17%"}}}, "atoms_in_the_cell": {"Ga": 38, "O": 59, "Zn": 2}, "density_g_per_cm3": 5.375, "youngs_modulus_gpa": 113.132, "mean_coordination": 4.675, "mean_bond_length_angstrom": 1.9, "formation_energy_ev_per_atom": -1.989, "static_dielectric_constant": 12.178, "refractive_index": 1.912, "bulk_modulus_gpa": 96.284, "shear_modulus_gpa": 43.373, "electronic_dielectric_constant": 3.548, "hse06_gap_between_levels_at_gamma_ev": 3.486, "failures": [], "structure_from_the_learned_potential": {"cubic_cell_side_angstrom": 10.512, "positions_angstrom": {"Ga": [[8.52, 2.301, 0.81], [3.895, 0.183, 4.928], [7.87, 3.628, 6.9], [3.429, 2.723, 1.534], [1.827, 9.523, 2.914], [0.42, 3.717, 2.074], [5.649, 4.311, 0.876], [5.155, 2.691, 6.205], [5.44, 8.315, 4.546], [1.063, 0.984, 0.387], [4.511, 0.071, 8.151], [6.967, 0.216, 5.912], [2.14, 6.381, 4.652], [5.652, 7.38, 9.544], [7.869, 5.28, 9.609], [2.667, 3.312, 4.438], [1.967, 8.294, 0.008], [2.537, 5.379, 0.05], [9.357, 0.898, 8.349], [1.727, 0.199, 8.22], [5.412, 5.356, 7.084], [10.511, 7.143, 2.794], [6.436, 2.191, 9.311], [9.329, 8.597, 0.122], [0.201, 3.572, 8.65], [4.344, 7.997, 1.633], [9.294, 10.213, 2.698], [5.351, 5.464, 4.163], [8.535, 7.806, 5.033], [0.666, 0.968, 5.276], [6.041, 1.18, 2.999], [3.431, 3.008, 8.857], [8.517, 2.346, 3.969], [8.071, 5.306, 2.927], [10.319, 6.111, 0.093], [3.658, 7.786, 6.927], [10.471, 4.31, 5.546], [8.417, 8.687, 7.879]], "O": [[1.989, 2.932, 2.76], [3.157, 1.392, 7.96], [7.871, 1.342, 2.343], [9.198, 6.244, 1.846], [1.06, 5.241, 1.26], [4.156, 3.882, 7.277], [0.495, 0.17, 6.879], [5.159, 2.373, 1.999], [2.115, 6.941, 6.383], [1.194, 6.805, 9.414], [0.177, 4.866, 7.238], [9.251, 2.7, 7.746], [6.013, 4.233, 5.528], [2.698, 1.792, 0.221], [8.771, 3.65, 5.293], [3.392, 5.018, 4.325], [10.342, 2.308, 1.016], [6.762, 8.585, 8.63], [7.327, 3.567, 0.183], [2.987, 9.24, 1.56], [5.182, 6.679, 5.677], [1.501, 9.934, 9.877], [7.065, 9.005, 5.128], [5.549, 0.564, 9.504], [7.756, 6.306, 4.405], [9.646, 0.881, 4.224], [5.18, 0.452, 6.425], [9.52, 9.562, 9.092], [7.209, 5.091, 7.848], [9.6, 8.571, 3.691], [3.348, 7.037, 0.3], [8.838, 7.008, 9.739], [0.5, 5.517, 4.237], [8.045, 1.234, 9.84], [8.279, 9.507, 1.275], [6.595, 2.367, 7.421], [6.286, 5.863, 10.408], [1.683, 7.695, 3.416], [3.893, 8.872, 5.392], [6.886, 1.626, 4.68], [0.505, 10.448, 1.97], [2.09, 0.165, 4.344], [2.005, 4.101, 9.282], [0.508, 1.617, 9.092], [4.994, 7.211, 3.142], [4.59, 6.693, 8.179], [1.124, 2.824, 5.362], [6.318, 4.776, 2.654], [0.337, 7.933, 1.016], [5.559, 8.567, 0.432], [5.01, 3.273, 9.783], [9.338, 7.641, 6.693], [9.148, 3.712, 2.772], [5.114, 10.212, 3.548], [9.614, 4.539, 9.847], [8.257, 10.463, 7.11], [3.269, 9.246, 8.053], [3.984, 2.106, 4.864], [3.79, 4.526, 1.172]], "Zn": [[0.526, 6.75, 7.551], [6.857, 9.911, 10.349]]}}, "structure_relaxed_by_dft": {"cubic_cell_side_angstrom": 10.478, "positions_angstrom": {"Ga": [[8.515, 2.319, 0.817], [3.872, 0.16, 4.91], [7.813, 3.634, 6.845], [3.421, 2.722, 1.517], [1.797, 9.497, 2.889], [0.439, 3.734, 2.065], [5.625, 4.309, 0.868], [5.125, 2.645, 6.189], [5.429, 8.275, 4.565], [1.065, 0.997, 0.364], [4.535, 0.018, 8.143], [6.957, 0.224, 5.896], [2.169, 6.375, 4.627], [5.577, 7.368, 9.561], [7.84, 5.283, 9.584], [2.668, 3.297, 4.429], [2.009, 8.287, 0.0], [2.548, 5.398, 0.01], [9.33, 0.895, 8.311], [1.733, 0.169, 8.179], [5.36, 5.305, 7.107], [0.035, 7.078, 2.783], [6.43, 2.204, 9.286], [9.322, 8.59, 0.143], [0.196, 3.561, 8.611], [4.354, 8.017, 1.674], [9.249, 10.179, 2.706], [5.36, 5.44, 4.177], [8.521, 7.781, 5.017], [0.654, 0.96, 5.261], [6.007, 1.158, 2.978], [3.395, 2.955, 8.846], [8.475, 2.347, 3.944], [8.034, 5.297, 2.901], [10.295, 6.109, 0.083], [3.65, 7.716, 6.929], [10.438, 4.313, 5.521], [8.35, 8.629, 7.889]], "O": [[1.985, 2.907, 2.747], [3.169, 1.346, 7.907], [7.845, 1.334, 2.33], [9.16, 6.233, 1.81], [1.082, 5.267, 1.267], [4.097, 3.836, 7.238], [0.49, 0.126, 6.849], [5.151, 2.35, 1.955], [2.09, 6.907, 6.366], [1.234, 6.783, 9.386], [0.163, 4.873, 7.213], [9.205, 2.701, 7.696], [6.014, 4.203, 5.542], [2.712, 1.8, 0.169], [8.733, 3.672, 5.24], [3.406, 4.994, 4.317], [10.342, 2.34, 0.974], [6.643, 8.57, 8.56], [7.306, 3.565, 0.176], [2.987, 9.254, 1.542], [5.158, 6.656, 5.717], [1.469, 9.903, 9.844], [7.06, 8.985, 5.1], [5.518, 0.587, 9.517], [7.688, 6.3, 4.377], [9.586, 0.871, 4.235], [5.161, 0.427, 6.4], [9.479, 9.54, 9.07], [7.167, 5.082, 7.835], [9.609, 8.529, 3.681], [3.412, 7.044, 0.293], [8.81, 7.022, 9.664], [0.504, 5.51, 4.186], [8.042, 1.232, 9.818], [8.237, 9.459, 1.298], [6.577, 2.329, 7.392], [6.278, 5.874, 10.421], [1.731, 7.668, 3.375], [3.859, 8.825, 5.397], [6.842, 1.631, 4.659], [0.484, 10.442, 1.953], [2.071, 0.165, 4.324], [1.986, 4.089, 9.246], [0.52, 1.624, 9.029], [4.969, 7.165, 3.166], [4.52, 6.611, 8.217], [1.113, 2.817, 5.348], [6.291, 4.727, 2.657], [0.364, 7.912, 1.017], [5.595, 8.566, 0.488], [4.995, 3.306, 9.723], [9.302, 7.602, 6.689], [9.114, 3.698, 2.722], [5.088, 10.137, 3.518], [9.585, 4.537, 9.818], [8.23, 10.409, 7.098], [3.267, 9.162, 8.088], [3.986, 2.081, 4.808], [3.766, 4.53, 1.17]], "Zn": [[0.508, 6.754, 7.531], [6.847, 9.919, 10.347]]}}, "run_times": ["melt and quench on the learned potential PET-MAD-S 1.6 (with VASP's single points, to correct its pressure), 6 runs (99 atoms): 1,808 to 3,902 s each on 16 vCPUs (AMD EPYC, Intel Xeon).", "r²SCAN+rVV10 relaxation in VASP, 6 runs (99 atoms): 481 to 2,089 s each on 16 vCPUs (AMD EPYC, Intel Xeon).", "r²SCAN response to a field in VASP, 4 runs (99 atoms): 1,205 to 2,796 s each on 16 vCPUs (AMD EPYC, Intel Xeon).", "r²SCAN+rVV10 force constants in VASP, 4 runs (99 atoms): 1,207 to 1,872 s each on 16 vCPUs (AMD EPYC).", "r²SCAN+rVV10 elastic constants in VASP, 6 runs (99 atoms): 1,527 to 2,841 s each on 16 vCPUs (AMD EPYC, Intel Xeon).", "HSE06 levels in VASP, 4 runs (99 atoms): 329 to 570 s each on 16 vCPUs (AMD EPYC).", "r²SCAN optical spectrum in VASP, 4 runs (99 atoms): 1,132 to 3,343 s each on 16 vCPUs (AMD EPYC, Intel Xeon)."]}